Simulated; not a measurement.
{"fragment": "Cl", "formula": "Cl", "covered_by": "Si*, 15 in the cell, or 13.0 a nm²", "face": "NiSi₂(111)", "about": "Part of a network of reactions for the thermal atomic layer deposition of NiSi2 on itself. The slab was cut from the crystal at rev-vdW-DF2's lattice (a = 5.437 Å), and is 10.9 Å thick, with its lowest 50% of atoms held and Si outermost. In rev-vdW-DF2 it had the lowest surface energy of 18 endings of 9 low-index faces that aren't polar, each in its smallest cell, at chemical potentials midway between those of the film's equilibria with its two neighbouring solids. In rev-vdW-DF2's tests of this slab with Cl, CO and an adatom, a finer k-mesh than the energies' moved an energy of adsorption by up to 0.02 eV (2.5%), a wider cell (where the site was the same) by 0.009 eV (1.1%), and more held layers by 0.01 eV (1.2%), where the percentages are of those energies' mean size.", "method": "Plane-wave PAW DFT in our DFT code. rev-vdW-DF2 made the structures and vibrations, from starts that learned potentials proposed, and r²SCAN+rVV10, optB88-vdW and RPBE are single points on those structures. optB88-vdW is close kin to rev-vdW-DF2, so their agreement shows little. RPBE has no dispersion, so it binds large fragments too weakly, to the slab and to each other. A star marks what is adsorbed. Energies are electronic, with no zero-point energy unless they say so. PET-MAD ran with D3 dispersion. The slab is Ni36Si72, with its lowest 54 atoms held, in a cell of 1.15 nm² by 30 Å, with a dipole correction. Its k-mesh is 2×2 shifted for structures and 3×3 shifted for energies, which are extrapolated from a Gaussian smearing of 0.2 eV. Each energy had a search for lower electronic states. rev-vdW-DF2's also tested for a magnet, and the other methods have spin only where it found one. In a bond or a structure the slab's atoms are marked (s) and the layer's (l), and z is from the slab's highest atom under the layer alone. Atoms count as bonded within 1.22 times the sum of their covalent radii plus 0.1 Å, and hollows of different stacking aren't told apart. Wavenumbers are with the slab held still, so by the reduced mass the stretch of a bond to one of its atoms is too low, by up to about half where that atom is much the lighter. The layer is held still too, so the stretch of a heavy atom's bond to one of its light atoms can be several times too low. The layer serves as the surface. Its atoms stay near their places in the lowest arrangement found in which all touch the slab, and none of the slab's moves by over about 1.8 Å. Each energy is taken against that layer alone. Whatever the equation names is added to the whole layer. Whether such a layer would form, or last at a process's temperature, isn't tested here.", "the_layer_alone_in_rev-vdW-DF2": {"copies_by_their_bonds": {"Si to 1 Si": 7, "Si to 1 Ni and 3 Si": 5, "Si to 1 Ni and 2 Si": 3}, "contacts_of_bonding_length_between_copies": {"Si–Si": 20}}, "known_errors": ["Against 9 binding energies of H, O and small molecules on Ru, Rh and Ir, derived from measurements, the mean absolute error was 0.33 eV (29% of the mean size) in rev-vdW-DF2, 0.49 (43%) in r²SCAN+rVV10, 0.33 (29%) in optB88-vdW and 0.29 (25%) in RPBE. In rev-vdW-DF2, all of them were too strong. RPBE's error is mostly that of NH₃ and two alkanes, which it binds too weakly or not at all. In rev-vdW-DF2, 7 differences between them of over 0.2 eV (0.61 on average) were 25% off, and 100% had the right sign. So rev-vdW-DF2 missed our pass mark (0.2 eV and 25%, with differences under 50% off and 85% right in sign). Trends between faces are barely tested. No measured case had a halogen, a precursor or a large ligand, or was on Mo or a compound.", "That check is of clean faces. Among spectators only two values were checked, water's binding among O on Ru and CO's barrier to burning among O on Rh (with 0.44 of a layer, against the measured 0.5), and the mean absolute error was 0.18 eV (20% of the mean size) in rev-vdW-DF2, 0.33 (37%) in r²SCAN+rVV10, 0.18 (21%) in optB88-vdW and 0.27 (30%) in RPBE. These are too few for a pass.", "A lower arrangement may exist. A fragment that is no step's reactant has seldom had such a start.", "Of 161 random states and tops on covered faces, a search twice as long from another seed found one lower by over 0.1 eV for 29 (18%), by 1.12 eV at most, and only a higher one for 25. It found one for 1 of the 2 that had none.", "In 14 random cases with no spin in the narrower cells, VASP's r²SCAN+rVV10 gave the saddles' heights over their two ends within 0.008 eV of this program's on average (1.0% of their mean size), and 0.04 eV at worst."], "search": "The learned potential PET-MAD relaxed 32 starts. Another learned potential relaxed the lowest again, with more starts. DFT relaxed 5 of the proposed structures.", "reaction": "Cl(g) → Cl*", "its_energy_eV": {"covered": {"rev-vdW-DF2": -3.55, "r²SCAN+rVV10": -3.6, "optB88-vdW": -3.62, "RPBE": -3.14, "range": "0.48 eV, 14% of their mean size (0.07 eV without RPBE)", "signs": "agree"}, "clean": {"rev-vdW-DF2": -3.57, "r²SCAN+rVV10": -3.67, "optB88-vdW": -3.57, "RPBE": -3.21}}, "rise_from_the_clean_face_eV": {"rev-vdW-DF2": 0.02, "r²SCAN+rVV10": 0.07, "optB88-vdW": -0.06, "RPBE": 0.08, "range": "0.14 eV, of values near zero (0.13 eV without RPBE)", "signs": "differ"}, "in_rev-vdW-DF2": {"bonded": "Cl to 1 Si", "bonded_on_the_clean_face": "Cl to 1 Si", "bonds_to_the_slab_Å": {"Cl1–Si(l)": [2.1]}, "bader_charge_e": -0.74, "work_function_eV": {"the_layer_alone": 4.69, "with_it": 4.86}, "structure_Å": "Cl1 0.00 0.00 4.47; Si(l) 0.09 -0.64 2.48"}, "run_times": ["a search for a fragment's layers with the learned potential PET-MAD (129 atoms): 3,088 s on 16 vCPUs (AMD EPYC).", "anneals by molecular dynamics, and relaxations with a learned potential, and not DFT (123 atoms): 116 s on one shared H100.", "relaxations with a learned potential, and not DFT, 2 runs (123 to 124 atoms): 1 to 4 s each on one shared H100.", "rev-vdW-DF2 relaxation of a slab in our DFT code, 10 runs (123 to 124 atoms): 69 to 302 s each on 16 vCPUs (AMD EPYC, Intel Xeon).", "rev-vdW-DF2 single point on a slab in our DFT code, with a search for lower electronic states, 4 runs (123 to 124 atoms): 48 to 545 s each on 16 vCPUs (AMD EPYC).", "a search for a fragment's poses with the learned potential PET-MAD (124 atoms): 137 s on 16 vCPUs (Intel Xeon).", "r²SCAN+rVV10 single point on a slab in our DFT code, with a search for lower electronic states, 2 runs (123 to 124 atoms): 437 to 547 s each on 16 vCPUs (Intel Xeon).", "optB88-vdW single point on a slab in our DFT code, with a search for lower electronic states, 2 runs (123 to 124 atoms): 155 to 178 s each on 16 vCPUs (Intel Xeon).", "RPBE single point on a slab in our DFT code, with a search for lower electronic states, 2 runs (123 to 124 atoms): 51 to 62 s each on 16 vCPUs (AMD EPYC).", "rev-vdW-DF2 force constants of an adsorbate by finite differences in our DFT code (124 atoms): 264 s on 16 vCPUs (Intel Xeon)."]}